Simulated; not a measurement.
{"formula": "SrCu2F8", "space_group": "I422", "property": "effective masses", "method": {"name": "r²SCAN without spin–orbit coupling or phonons, as the bare bands' conductivity masses, averaged over each edge's carriers at 300 K", "program": "The DFT code and BoltzTraP2 26.3.1"}, "notes": ["A carrier's mass is the harmonic mean over directions.", "The distance to the next band is the least at one k-point, among the states within 0.1 eV of the edge.", "Values are capped at 50 mₑ. A heavier mass is only rough, and the interpolation's noise can make it far too light.", "Coordinates of k are in the reciprocal axes of the conventional cell.", "The remaining notes are on the crystal's structure and ground state.", "In our tests on oxides and fluorides of Cu or Ag that is beyond divalent, the gap in r²SCAN was typically 45 to 65% narrower than HSE06's, which may itself be too wide."], "caution": "Some of these results are doubtful; see the notes after them.", "structure": {"cell": {"a": 5.426, "c": 10.891}, "sites": [["Sr", "2a", 0, 0, 0], ["Cu", "4d", 0, 0.5, 0.25], ["F", "16k", 0.1596, 0.3334, 0.8626]], "relaxed_in": "r²SCAN", "starting_structure": "a calculated one, made by putting other elements into a structure from the Materials Project or the Crystallography Open Database and relaxing it with the learned potential PET-OMat"}, "values": {"electron_mass_mₑ": 7.2, "electron_masses_by_direction_mₑ": {"in the ab plane": 12, "along c": 3.9}, "electron_density_of_states_mass_mₑ": 10, "effective_density_of_conduction_states_at_300_K_per_cm3": 8.2e+20, "conduction_bottom_at": "zone-boundary point k = (0.5, 0.5, 0)", "distance_to_the_next_conduction_band_eV": 0.04, "hole_mass_mₑ": 8.8, "hole_masses_by_direction_mₑ": {"in the ab plane": 5.9, "along c": "over 50"}, "hole_density_of_states_mass_mₑ": 10, "effective_density_of_valence_states_at_300_K_per_cm3": 8e+20, "valence_top_at": "zone-boundary point k = (0, 0, 1)", "distance_to_the_next_valence_band_eV": 0.04}, "ground_state": {"method": "r²SCAN", "program": "dft", "energy_above_hull_meV_per_atom": 61, "magnetic_order": "none"}, "notes_on_the_results": {"notes": ["Holes, whose edge lies at the zone-boundary point k = (0, 0, 1): 5.93 mₑ in the ab plane and 200 along c, with a harmonic mean of 8.76. Their density-of-states mass, with all bands and valleys, is 10.0 mₑ. At the edge's own wavevector, the next band lies 0.07 eV lower. Among the states within 0.1 eV of the edge, that vertical distance falls to about 0.04 eV.", "The gap of these bands, 1.87 eV, is well under HSE06's with spin–orbit coupling, 3.95, but HSE06 can overstate the gaps of such compounds, so either may be the nearer.", "The remaining notes are on the crystal's structure and ground state.", "Another structure of this formula, one from Alexandria in space group C2, lies 7 meV per atom below the crystal."], "on_the_method": {"known_error": "We have no test on bands as narrow as its electrons' and holes', whose masses depend strongly on the functional, and whose real carriers often hop as small polarons."}}, "run_times": {"this_property": ["r²SCAN single point with band energies (11 atoms, 75 k-points, bands at 46 k-points): 10 s on 4 vCPUs (AMD EPYC).", "r²SCAN single point with band energies, 3 runs (11 atoms, 75 k-points): from 11 s (bands at 195 k-points) to 21 s (bands at 320 k-points) on 16 vCPUs, summing to 49 s.", "BoltzTraP2, band interpolation and Boltzmann transport (11 atoms, 8 bands, 201 irreducible k-points): 6 s on 4 vCPUs (AMD EPYC).", "Together these used 14 vCPU-minutes."]}}